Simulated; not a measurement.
{"formula": "Sr2Cu3Ga4Ge", "space_group": "P-4m2", "property": "electric field gradients and quadrupole couplings", "method": {"name": "r²SCAN", "program": "dft", "known_error": "In our tests on 74 crystals, 83 quadrupole couplings of various elements lay typically 10% from the measured ones, and within 25% four times in five, though small ones can be far off."}, "notes": ["The gradients are for atoms at rest. Vzz is the tensor's principal value of largest size. A coupling is the size of eQVzz/h, for the isotope's tabulated quadrupole moment Q (Stone, IAEA, INDC(NDS)-0833, 2021). A site's number counts its element's sites in the structure's order."], "caution": "Some of these results are doubtful; see the notes after them.", "values": {"sites": {"Sr": {"Vzz_1e21_V_per_m2": -2.78, "asymmetry": 0.93, "isotope": "87Sr", "quadrupole_coupling_size_MHz": 20.5, "highest_NQR_line_MHz": 3.16}, "Cu1": {"Vzz_1e21_V_per_m2": -2.23, "asymmetry": 0.0, "Vzz_axis": "along c", "isotope": "63Cu", "quadrupole_coupling_size_MHz": 11.9, "highest_NQR_line_MHz": 5.93}, "Cu2": {"Vzz_1e21_V_per_m2": -1.02, "asymmetry": 0.64, "Vzz_axis": "along c (towards a neighbouring Ga)", "isotope": "63Cu", "quadrupole_coupling_size_MHz": 5.4, "highest_NQR_line_MHz": 2.88}, "Ga1": {"Vzz_1e21_V_per_m2": -4.6, "asymmetry": 0.0, "isotope": "69Ga", "quadrupole_coupling_size_MHz": 19.0, "highest_NQR_line_MHz": 9.51}, "Ga2": {"Vzz_1e21_V_per_m2": -3.3, "asymmetry": 0.0, "isotope": "69Ga", "quadrupole_coupling_size_MHz": 13.6, "highest_NQR_line_MHz": 6.81}, "Ga3": {"Vzz_1e21_V_per_m2": 3.06, "asymmetry": 0.31, "isotope": "69Ga", "quadrupole_coupling_size_MHz": 12.6, "highest_NQR_line_MHz": 6.42}, "Ge": {"Vzz_1e21_V_per_m2": -7.22, "asymmetry": 0.0, "isotope": "73Ge", "quadrupole_coupling_size_MHz": 34.2, "highest_NQR_line_MHz": 5.7}}}, "structure": {"cell": {"a": 4.248, "c": 10.589}, "sites": [["Sr", "2g", 0, 0.5, 0.2537], ["Cu", "1a", 0, 0, 0], ["Cu", "2g", 0, 0.5, 0.6257], ["Ga", "1c", 0.5, 0.5, 0.5], ["Ga", "1d", 0, 0, 0.5], ["Ga", "2g", 0, 0.5, 0.8608], ["Ge", "1b", 0.5, 0.5, 0]], "relaxed_in": "r²SCAN", "starting_structure": "a calculated one from the Alexandria database"}, "ground_state": {"method": "r²SCAN", "program": "dft", "energy_above_hull_meV_per_atom": 81, "magnetic_order": "none"}, "notes_on_the_results": {"notes": ["At Cu2, a coarser mesh of k-points changes the gradient by 11%.", "By Löwdin's projections, Cu1's d orbitals hold 9.73 electrons, and dxy + dx²−y² − (dxz + dyz)/2 − dz² is +0.01, with z along the axis of Vzz; Cu2's d orbitals hold 9.70 electrons, and dxy + dx²−y² − (dxz + dyz)/2 − dz² is −0.01, with z along the axis of Vzz. These counts move charge from anions to cations, so they compare only between sites with like neighbours, and to about 0.03 electron. A positive imbalance makes Vzz more positive, but uneven p orbitals, which aren't counted, often outweigh it.", "At Sr, Ga1, Ga2, Ga3 and Ge, a coarser mesh of k-points may change the gradient by up to a quarter, or by 0.04 × 10²¹ V/m² where it is small.", "Where the asymmetry is near 1, Vzz's sign and axis say little."]}, "run_times": {"this_property": ["r²SCAN single point with electric field gradients (10 atoms, 2,000 k-points): 34 s on 16 vCPUs (AMD EPYC).", "r²SCAN single point with electric field gradients (10 atoms, 968 k-points): 66 s on 4 vCPUs (AMD EPYC).", "r²SCAN single point (10 atoms, 432 k-points): 33 s on 4 vCPUs (AMD EPYC).", "Together these used 16 vCPU-minutes."]}}